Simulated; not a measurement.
{"material": "β-Al₀.₂₅Ga₁.₇₅O₃/β-Al₁.₂₅Ga₀.₇₅O₃ on β-Al₀.₇₅In₀.₂₅GaO₃(010)", "family": "junctions of β-Ga₂O₃'s alloys", "design": {"substrate": "beta-Al0.75In0.25GaO3", "face": "010", "first": "beta-Al0.25Ga1.75O3", "second": "beta-Al1.25Ga0.75O3"}, "junction": "β-Al₀.₂₅Ga₁.₇₅O₃/β-Al₁.₂₅Ga₀.₇₅O₃ on β-Al₀.₇₅In₀.₂₅GaO₃(010)", "structure": "β-gallia", "substrate": "β-Al₀.₇₅In₀.₂₅GaO₃", "face": "(010)", "method": {"program": "dft", "version": "0.2.0 for most permittivities and relaxations of superlattices", "settings": "PAW at 520 eV. Each layer is relaxed in r²SCAN as a strained bulk crystal. Its band edges are those of a dielectric-dependent hybrid, which is PBE0 with its share of exact exchange set once to the inverse of the layer's electronic permittivity in r²SCAN. r²SCAN adds the shifts from a finer k-mesh and from spin–orbit coupling. The potentials at the atoms of an r²SCAN superlattice line up the two layers, whose middles are held while the interfaces relax, and the barriers are the mean of its two interfaces'."}, "check_against_measurements": {"summary": "The barrier for electrons was compared with 10 measured junctions of β-(Al,Ga)₂O₃ on β-Ga₂O₃ (Bhuiyan et al., 2020, 2021 and 2023; Wakabayashi et al., 2018), each a valence offset from photoemission plus measured gaps, with up to 52% Al, which was rounded to eighths. Its mean error was 0.07 eV in a value and 0.12 eV in a change between two junctions, but nine of the ten come from one laboratory and are uncertain by 0.15 to 0.2 eV, and four are on (100), which isn't offered here since its calculated value depends by up to 0.2 eV on where the alloy's cell is cut. The barrier for holes, on which the type of alignment rests, failed its check, and the face's effect, alloys with In or more Al, other substrates and the gaps are unchecked.", "properties": {"barrier for electrons": {"bar": "met", "least_change_taken_as_resolved": "0.2 eV"}}, "failed": {"barrier for holes": "an error in a change of 0.133 eV, against a bar of 0.06 and 0.125 for predicting no change"}}, "warnings": "An alloy is one small ordered cell, the interfaces are undoped, and the atoms don't vibrate. Whether a layer could be grown, or would relax its strain, separate or take another structure, is untested.", "definitions": "The barrier for electrons is the second layer's conduction edge less the first's, and that for holes is the first's valence edge less the second's. Of the four methods, the last is the result, and the only one that the check against measurements speaks of. The substrate only sets the lattice in the plane. Strain is positive under tension, against a lattice that in an alloy is interpolated linearly between calculated ones.", "barriers_from_the_first_layer_into_the_second_eV": {"r²SCAN": {"electrons": 0.939, "holes": -0.167}, "HSE06": {"electrons": 0.891, "holes": -0.124}, "dielectric-dependent hybrid": {"electrons": 1.024, "holes": 0.116}, "that hybrid with spin–orbit coupling": {"electrons": 1.023, "holes": 0.116}}, "calculated_alignment": "straddling (type I)", "layers": [{"material": "β-Al₀.₂₅Ga₁.₇₅O₃", "is_an_ordered_model_of_an_alloy": true, "strains_along_the_cell_vectors_in_the_plane_percent": [0.09, 0.57], "principal_strains_in_the_plane_percent": [-0.04, 0.88], "strain_along_the_growth_percent": -0.47, "mean_bonds_A": {"Al–O": 1.945, "Ga–O": 1.996, "Ga–O in tetrahedra": 1.845}, "electronic_permittivity_r2scan": 3.67, "share_of_exact_exchange": 0.273, "orbitals_of_the_edges_r2scan": {"valence": {"O 2p": 0.985, "Ga 4p": 0.006, "Ga 3d": 0.006}, "conduction": {"O 2s": 0.313, "O 2p": 0.027, "Al 3s": 0.039, "Ga 4s": 0.607, "Ga 4p": 0.014}}, "gap_eV": {"r²SCAN": 3.163, "HSE06": 4.302, "dielectric-dependent hybrid": 5.26, "that hybrid with spin–orbit coupling": 5.261}, "structure_before_relaxing_A": {"symbols": ["O", "O", "O", "O", "O", "O", "O", "O", "O", "O", "O", "O", "Al", "Ga", "Ga", "Ga", "Ga", "Ga", "Ga", "Ga"], "cell": [[5.79, 0.0, 0.0], [-2.845791, 11.933369, 0.0], [0.0, 0.0, 3.015398]], "positions": [[0.167344, 1.969006, 0.0], [2.767448, 2.064473, 0.0], [0.076518, 5.918951, 0.0], [2.867691, 6.014418, 0.0], [0.176761, 9.868896, 0.0], [2.776865, 9.964363, 0.0], [4.290587, 0.047733, 1.507699], [1.599656, 3.902212, 1.507699], [4.19976, 3.997679, 1.507699], [-1.255551, 7.93569, 1.507699], [1.344553, 8.031157, 1.507699], [-1.346378, 11.885636, 1.507699], [3.004371, 4.057345, 0.0], [-0.060162, 7.876024, 0.0], [1.362733, 1.909339, 1.507699], [1.581476, 10.02403, 1.507699], [4.346929, 1.074003, 0.0], [-1.40272, 10.859366, 0.0], [0.020176, 4.892681, 1.507699], [2.924033, 7.040688, 1.507699]]}, "structure_after_relaxing_A": {"symbols": ["O", "O", "O", "O", "O", "O", "O", "O", "O", "O", "O", "O", "Al", "Ga", "Ga", "Ga", "Ga", "Ga", "Ga", "Ga"], "cell": [[5.79, 0.0, 0.0], [-2.845791, 11.933369, 0.0], [0.0, 0.0, 3.008886]], "positions": [[0.170218, 1.997951, -0.0], [2.797212, 2.136614, -0.0], [0.063455, 5.902069, 0.0], [2.868956, 5.934561, -0.0], [0.171076, 9.856447, 0.0], [2.787854, 9.985756, -0.0], [4.299043, 0.054314, 1.504443], [1.631251, 3.919968, 1.504443], [4.145121, 4.027813, 1.504443], [-1.277353, 7.899203, 1.504443], [1.352438, 8.017095, 1.504443], [-1.338587, 11.921898, 1.504443], [2.987944, 4.070692, 0.0], [-0.057272, 7.836987, -0.0], [1.392688, 1.926799, 1.504443], [1.573607, 10.033671, 1.504443], [4.355818, 1.103856, -0.0], [-1.396918, 10.869271, -0.0], [-0.000489, 4.850506, 1.504443], [2.916029, 6.988221, 1.504443]]}}, {"material": "β-Al₁.₂₅Ga₀.₇₅O₃", "is_an_ordered_model_of_an_alloy": true, "strains_along_the_cell_vectors_in_the_plane_percent": [1.76, 2.45], "principal_strains_in_the_plane_percent": [1.61, 2.84], "strain_along_the_growth_percent": -1.6, "mean_bonds_A": {"Al–O": 1.946, "Al–O in tetrahedra": 1.796, "Ga–O in tetrahedra": 1.851}, "electronic_permittivity_r2scan": 3.27, "share_of_exact_exchange": 0.306, "orbitals_of_the_edges_r2scan": {"valence": {"O 2p": 0.979, "Al 3p": 0.007, "Ga 4p": 0.007}, "conduction": {"O 2s": 0.296, "O 2p": 0.069, "Al 3s": 0.233, "Al 3p": 0.006, "Ga 4s": 0.377, "Ga 4p": 0.02}}, "gap_eV": {"r²SCAN": 3.935, "HSE06": 5.069, "dielectric-dependent hybrid": 6.4, "that hybrid with spin–orbit coupling": 6.4}, "structure_before_relaxing_A": {"symbols": ["O", "O", "O", "O", "O", "O", "O", "O", "O", "O", "O", "O", "Al", "Al", "Al", "Al", "Al", "Ga", "Ga", "Ga"], "cell": [[5.79, 0.0, 0.0], [-2.845791, 11.933369, 0.0], [0.0, 0.0, 2.919285]], "positions": [[0.167344, 1.969006, 0.0], [2.767448, 2.064473, 0.0], [0.076518, 5.918951, 0.0], [2.867691, 6.014418, 0.0], [0.176761, 9.868896, 0.0], [2.776865, 9.964363, 0.0], [4.290587, 0.047733, 1.459642], [1.599656, 3.902212, 1.459642], [4.19976, 3.997679, 1.459642], [-1.255551, 7.93569, 1.459642], [1.344553, 8.031157, 1.459642], [-1.346378, 11.885636, 1.459642], [3.004371, 4.057345, 0.0], [-0.060162, 7.876024, 0.0], [1.362733, 1.909339, 1.459642], [1.581476, 10.02403, 1.459642], [4.346929, 1.074003, 0.0], [-1.40272, 10.859366, 0.0], [0.020176, 4.892681, 1.459642], [2.924033, 7.040688, 1.459642]]}, "structure_after_relaxing_A": {"symbols": ["O", "O", "O", "O", "O", "O", "O", "O", "O", "O", "O", "O", "Al", "Al", "Al", "Al", "Al", "Ga", "Ga", "Ga"], "cell": [[5.79, 0.0, 0.0], [-2.845791, 11.933369, 0.0], [0.0, 0.0, 2.910784]], "positions": [[0.171907, 1.883749, 0.0], [2.801223, 2.06256, 0.0], [0.085698, 5.986408, 0.0], [2.863728, 5.93442, 0.0], [0.186723, 9.857862, 0.0], [2.717443, 10.026542, 0.0], [4.292039, 0.066625, 1.455392], [1.599773, 3.840238, 1.455392], [4.161412, 4.016739, 1.455392], [-1.211508, 7.918021, 1.455392], [1.342564, 8.074538, 1.455392], [-1.329755, 11.944571, 1.455392], [2.973547, 4.034688, 0.0], [-0.012273, 7.875409, 0.0], [1.383386, 1.881694, 1.455392], [1.534716, 10.077988, 1.455392], [4.355826, 1.080074, 0.0], [-1.422802, 10.847305, 0.0], [0.00875, 4.873826, 1.455392], [2.939694, 7.050435, 1.455392]]}}], "superlattice": {"thicknesses_A": {"β-Al₀.₂₅Ga₁.₇₅O₃": 10.5, "β-Al₁.₂₅Ga₀.₇₅O₃": 10.2}, "atoms_held": [2, 5, 9, 12, 16, 19, 22, 25, 29, 32, 36, 39, 44, 47, 50, 53, 58, 61, 64, 67, 71, 74, 78, 81, 85, 88, 93, 96, 100, 103, 107, 110, 113, 116, 121, 124, 127, 130, 135, 138], "structure_before_relaxing_A": {"symbols": ["O", "O", "O", "O", "O", "O", "O", "O", "O", "O", "O", "O", "O", "O", "O", "O", "O", "O", "O", "O", "O", "O", "O", "O", "O", "O", "O", "O", "O", "O", "O", "O", "O", "O", "O", "O", "O", "O", "O", "O", "O", "O", "Al", "Al", "Al", "Al", "Ga", "Ga", "Ga", "Ga", "Ga", "Ga", "Ga", "Ga", "Ga", "Ga", "Ga", "Ga", "Ga", "Ga", "Ga", "Ga", "Ga", "Ga", "Ga", "Ga", "Ga", "Ga", "Ga", "Ga", "O", "O", "O", "O", "O", "O", "O", "O", "O", "O", "O", "O", "O", "O", "O", "O", "O", "O", "O", "O", "O", "O", "O", "O", "O", "O", "O", "O", "O", "O", "O", "O", "O", "O", "O", "O", "O", "O", "O", "O", "O", "O", "Al", "Al", "Al", "Al", "Al", "Al", "Al", "Al", "Al", "Al", "Al", "Al", "Al", "Al", "Al", "Al", "Al", "Ga", "Ga", "Ga", "Ga", "Ga", "Ga", "Ga", "Ga", "Ga", "Ga", "Ga"], "cell": [[5.79, 0.0, 0.0], [-2.845791, 11.933369, 0.0], [0.0, 0.0, 20.718845]], "positions": [[0.170218, 1.997951, 0.0], [0.170218, 1.997951, 3.008886], [0.170218, 1.997951, 6.017772], [0.170218, 1.997951, 9.026658], [2.797212, 2.136614, 3.008886], [2.797212, 2.136614, 6.017772], [2.797212, 2.136614, 9.026658], [0.063455, 5.902069, 0.0], [0.063455, 5.902069, 3.008886], [0.063455, 5.902069, 6.017772], [0.063455, 5.902069, 9.026658], [2.868956, 5.934561, 3.008886], [2.868956, 5.934561, 6.017772], [2.868956, 5.934561, 9.026658], [0.171076, 9.856447, 0.0], [0.171076, 9.856447, 3.008886], [0.171076, 9.856447, 6.017772], [0.171076, 9.856447, 9.026658], [2.787854, 9.985756, 3.008886], [2.787854, 9.985756, 6.017772], [2.787854, 9.985756, 9.026658], [4.299043, 0.054314, 1.504443], [4.299043, 0.054314, 4.513329], [4.299043, 0.054314, 7.522215], [1.631251, 3.919968, 1.504443], [1.631251, 3.919968, 4.513329], [1.631251, 3.919968, 7.522215], [1.631251, 3.919968, 10.531101], [4.145121, 4.027813, 1.504443], [4.145121, 4.027813, 4.513329], [4.145121, 4.027813, 7.522215], [-1.277353, 7.899203, 1.504443], [-1.277353, 7.899203, 4.513329], [-1.277353, 7.899203, 7.522215], [-1.277353, 7.899203, 10.531101], [1.352438, 8.017095, 1.504443], [1.352438, 8.017095, 4.513329], [1.352438, 8.017095, 7.522215], [-1.338587, 11.921898, 1.504443], [-1.338587, 11.921898, 4.513329], [-1.338587, 11.921898, 7.522215], [-1.338587, 11.921898, 10.531101], [2.987944, 4.070692, 0.0], [2.987944, 4.070692, 3.008886], [2.987944, 4.070692, 6.017772], [2.987944, 4.070692, 9.026658], [-0.057272, 7.836987, 3.008886], [-0.057272, 7.836987, 6.017772], [-0.057272, 7.836987, 9.026658], [1.392688, 1.926799, 1.504443], [1.392688, 1.926799, 4.513329], [1.392688, 1.926799, 7.522215], [1.573607, 10.033671, 1.504443], [1.573607, 10.033671, 4.513329], [1.573607, 10.033671, 7.522215], [1.573607, 10.033671, 10.531101], [4.355818, 1.103856, 0.0], [4.355818, 1.103856, 3.008886], [4.355818, 1.103856, 6.017772], [4.355818, 1.103856, 9.026658], [-1.396918, 10.869271, 3.008886], [-1.396918, 10.869271, 6.017772], [-1.396918, 10.869271, 9.026658], [-0.000489, 4.850506, 1.504443], [-0.000489, 4.850506, 4.513329], [-0.000489, 4.850506, 7.522215], [2.916029, 6.988221, 1.504443], [2.916029, 6.988221, 4.513329], [2.916029, 6.988221, 7.522215], [2.916029, 6.988221, 10.531101], [0.171907, 1.883749, 11.986493], [0.171907, 1.883749, 14.897277], [0.171907, 1.883749, 17.808061], [2.801223, 2.06256, 11.986493], [2.801223, 2.06256, 14.897277], [2.801223, 2.06256, 17.808061], [2.801223, 2.06256, 0.0], [0.085698, 5.986408, 11.986493], [0.085698, 5.986408, 14.897277], [0.085698, 5.986408, 17.808061], [2.863728, 5.93442, 11.986493], [2.863728, 5.93442, 14.897277], [2.863728, 5.93442, 17.808061], [2.863728, 5.93442, 0.0], [0.186723, 9.857862, 11.986493], [0.186723, 9.857862, 14.897277], [0.186723, 9.857862, 17.808061], [2.717443, 10.026542, 11.986493], [2.717443, 10.026542, 14.897277], [2.717443, 10.026542, 17.808061], [2.717443, 10.026542, 0.0], [4.292039, 0.066625, 10.531101], [4.292039, 0.066625, 13.441885], [4.292039, 0.066625, 16.352669], [4.292039, 0.066625, 19.263453], [1.599773, 3.840238, 13.441885], [1.599773, 3.840238, 16.352669], [1.599773, 3.840238, 19.263453], [4.161412, 4.016739, 10.531101], [4.161412, 4.016739, 13.441885], [4.161412, 4.016739, 16.352669], [4.161412, 4.016739, 19.263453], [-1.211508, 7.918021, 13.441885], [-1.211508, 7.918021, 16.352669], [-1.211508, 7.918021, 19.263453], [1.342564, 8.074538, 10.531101], [1.342564, 8.074538, 13.441885], [1.342564, 8.074538, 16.352669], [1.342564, 8.074538, 19.263453], [1.516036, 0.011202, 13.441885], [1.516036, 0.011202, 16.352669], [1.516036, 0.011202, 19.263453], [2.973547, 4.034688, 11.986493], [2.973547, 4.034688, 14.897277], [2.973547, 4.034688, 17.808061], [-0.012273, 7.875409, 11.986493], [-0.012273, 7.875409, 14.897277], [-0.012273, 7.875409, 17.808061], [-0.012273, 7.875409, 0.0], [1.383386, 1.881694, 10.531101], [1.383386, 1.881694, 13.441885], [1.383386, 1.881694, 16.352669], [1.383386, 1.881694, 19.263453], [1.534716, 10.077988, 13.441885], [1.534716, 10.077988, 16.352669], [1.534716, 10.077988, 19.263453], [4.355826, 1.080074, 11.986493], [4.355826, 1.080074, 14.897277], [4.355826, 1.080074, 17.808061], [-1.422802, 10.847305, 11.986493], [-1.422802, 10.847305, 14.897277], [-1.422802, 10.847305, 17.808061], [-1.422802, 10.847305, 0.0], [0.00875, 4.873826, 10.531101], [0.00875, 4.873826, 13.441885], [0.00875, 4.873826, 16.352669], [0.00875, 4.873826, 19.263453], [2.939694, 7.050435, 13.441885], [2.939694, 7.050435, 16.352669], [2.939694, 7.050435, 19.263453]]}, "structure_after_relaxing_A": {"symbols": ["O", "O", "O", "O", "O", "O", "O", "O", "O", "O", "O", "O", "O", "O", "O", "O", "O", "O", "O", "O", "O", "O", "O", "O", "O", "O", "O", "O", "O", "O", "O", "O", "O", "O", "O", "O", "O", "O", "O", "O", "O", "O", "Al", "Al", "Al", "Al", "Ga", "Ga", "Ga", "Ga", "Ga", "Ga", "Ga", "Ga", "Ga", "Ga", "Ga", "Ga", "Ga", "Ga", "Ga", "Ga", "Ga", "Ga", "Ga", "Ga", "Ga", "Ga", "Ga", "Ga", "O", "O", "O", "O", "O", "O", "O", "O", "O", "O", "O", "O", "O", "O", "O", "O", "O", "O", "O", "O", "O", "O", "O", "O", "O", "O", "O", "O", "O", "O", "O", "O", "O", "O", "O", "O", "O", "O", "O", "O", "O", "O", "Al", "Al", "Al", "Al", "Al", "Al", "Al", "Al", "Al", "Al", "Al", "Al", "Al", "Al", "Al", "Al", "Al", "Ga", "Ga", "Ga", "Ga", "Ga", "Ga", "Ga", "Ga", "Ga", "Ga", "Ga"], "cell": [[5.79, 0.0, 0.0], [-2.845791, 11.933369, 0.0], [0.0, 0.0, 20.718845]], "positions": [[0.190638, 1.963466, -0.032137], [0.168993, 1.994058, 3.006796], [0.170218, 1.997951, 6.017772], [0.204069, 1.97447, 9.076337], [2.794004, 2.137555, 3.006988], [2.797212, 2.136614, 6.017772], [2.778636, 2.124207, 9.05858], [0.078037, 5.975064, 0.037799], [0.067403, 5.915379, 3.019424], [0.063455, 5.902069, 6.017772], [0.069108, 5.909322, 9.007963], [2.874189, 5.946387, 3.004114], [2.868956, 5.934561, 6.017772], [2.865724, 5.935844, 9.018082], [0.170198, 9.831127, -0.025334], [0.171533, 9.851838, 3.006444], [0.171076, 9.856447, 6.017772], [0.172843, 9.869349, 9.024887], [2.786132, 9.968706, 3.002046], [2.787854, 9.985756, 6.017772], [2.792281, 9.994486, 9.029524], [4.296672, 0.052741, 1.503851], [4.299043, 0.054314, 4.513329], [4.307109, 0.067625, 7.534811], [1.627021, 3.92047, 1.509201], [1.631251, 3.919968, 4.513329], [1.629589, 3.916094, 7.52386], [1.607376, 3.856638, 10.520469], [4.155653, 4.029091, 1.518586], [4.145121, 4.027813, 4.513329], [4.145692, 4.016637, 7.518444], [-1.24361, 7.90645, 1.451396], [-1.277353, 7.899203, 4.513329], [-1.277831, 7.903945, 7.525435], [-1.246967, 7.906923, 10.563596], [1.341209, 8.021491, 1.459303], [1.352438, 8.017095, 4.513329], [1.35299, 8.024957, 7.525183], [-1.344948, 11.906342, 1.521428], [-1.338587, 11.921898, 4.513329], [-1.333818, 11.927725, 7.508183], [-1.327763, 11.96394, 10.492435], [2.981831, 4.064421, 0.033705], [2.988123, 4.072406, 3.011495], [2.987944, 4.070692, 6.017772], [2.980828, 4.059146, 9.014189], [-0.061739, 7.845236, 2.996538], [-0.057272, 7.836987, 6.017772], [-0.056333, 7.846093, 9.033012], [1.382308, 1.915251, 1.494682], [1.392688, 1.926799, 4.513329], [1.385733, 1.924879, 7.537094], [1.572021, 10.036025, 1.491793], [1.573607, 10.033671, 4.513329], [1.574266, 10.04318, 7.523774], [1.569077, 10.063451, 10.525126], [4.356366, 1.092802, -0.010691], [4.351138, 1.105711, 3.00655], [4.355818, 1.103856, 6.017772], [4.363765, 1.119926, 9.045267], [-1.400938, 10.86037, 3.02014], [-1.396918, 10.869271, 6.017772], [-1.394918, 10.888107, 9.013967], [0.002998, 4.876547, 1.510618], [-0.000489, 4.850506, 4.513329], [-0.003611, 4.848131, 7.515746], [2.931007, 7.014953, 1.508015], [2.916029, 6.988221, 4.513329], [2.914064, 6.993319, 7.517498], [2.928869, 7.012982, 10.506978], [0.185746, 1.90111, 11.98266], [0.171907, 1.883749, 14.897277], [0.17408, 1.887477, 17.806141], [2.807532, 2.075114, 11.97407], [2.801223, 2.06256, 14.897277], [2.805038, 2.067657, 17.815475], [2.779131, 2.118643, -0.012694], [0.07773, 5.968847, 11.965151], [0.085698, 5.986408, 14.897277], [0.085009, 5.981368, 17.813569], [2.859412, 5.922651, 11.979602], [2.863728, 5.93442, 14.897277], [2.866451, 5.940053, 17.813544], [2.866675, 5.937637, 0.02556], [0.169481, 9.84337, 12.026226], [0.186723, 9.857862, 14.897277], [0.18318, 9.851274, 17.806108], [2.761528, 10.016551, 12.042511], [2.717443, 10.026542, 14.897277], [2.726422, 10.015953, 17.798952], [2.750406, 10.008761, -0.043277], [4.302128, 0.087266, 10.56468], [4.296179, 0.075938, 13.440314], [4.292039, 0.066625, 16.352669], [4.28717, 0.022376, 19.210433], [1.600701, 3.840406, 13.442296], [1.599773, 3.840238, 16.352669], [1.605201, 3.863188, 19.258717], [4.150019, 4.023622, 10.493884], [4.161908, 4.012554, 13.433201], [4.161412, 4.016739, 16.352669], [4.160218, 4.031687, 19.282954], [-1.210616, 7.896695, 13.448835], [-1.211508, 7.918021, 16.352669], [-1.207205, 7.895515, 19.26689], [1.34207, 8.025696, 10.552657], [1.340765, 8.064426, 13.445074], [1.342564, 8.074538, 16.352669], [1.342379, 8.061326, 19.265418], [1.524342, 0.024672, 13.441404], [1.516036, 0.011202, 16.352669], [1.515415, 0.027681, 19.286904], [2.974922, 4.041456, 11.970172], [2.973547, 4.034688, 14.897277], [2.975787, 4.050547, 17.817533], [-0.021165, 7.859107, 11.996557], [-0.012273, 7.875409, 14.897277], [-0.016489, 7.867852, 17.806581], [-0.023762, 7.858125, 0.007605], [1.404413, 1.91324, 10.53356], [1.38664, 1.891206, 13.447851], [1.383386, 1.881694, 16.352669], [1.400372, 1.907325, 19.245254], [1.53429, 10.076502, 13.452348], [1.534716, 10.077988, 16.352669], [1.535663, 10.049689, 19.249317], [4.36809, 1.108786, 12.001098], [4.355826, 1.080074, 14.897277], [4.359075, 1.084047, 17.797268], [-1.402489, 10.875699, 11.972057], [-1.422802, 10.847305, 14.897277], [-1.421194, 10.856868, 17.823363], [-1.405571, 10.85046, 0.022919], [0.005974, 4.853958, 10.504539], [0.008604, 4.875566, 13.436629], [0.00875, 4.873826, 16.352669], [0.010532, 4.880928, 19.281529], [2.936968, 7.044459, 13.435534], [2.939694, 7.050435, 16.352669], [2.940532, 7.046163, 19.2785]]}}, "run_times": ["r²SCAN relaxation of a strained layer in the DFT code, 2 runs (20 atoms): 25 to 43 s each on 16 vCPUs (AMD EPYC, Intel Xeon).", "r²SCAN bands and permittivity of a strained layer in the DFT code, 2 runs (20 atoms): 64 to 79 s each on 16 vCPUs (AMD EPYC).", "r²SCAN, HSE06, dielectric-dependent hybrid and spin–orbit levels of a strained layer in the DFT code, 2 runs (20 atoms): 132 to 150 s each on 16 vCPUs (Intel Xeon).", "r²SCAN relaxation of the superlattice (140 atoms): 133 s on 16 vCPUs (Intel Xeon)."]}